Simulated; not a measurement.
{"reaction": "[FeF(H₂O)₅]²⁺ + e⁻ ⇌ [FeF(H₂O)₅]⁺", "what": "Reduction of Fe(III) with 1 × fluoride, at a net charge of +2, to Fe(II), with no proton", "ligand": {"name": "fluoride", "as_a_neutral_molecule": "HF", "SMILES_without_its_movable_protons,_and_with_its_donors_numbered": "[F-:1]"}, "about": "An equilibrium in water at 25 °C and infinite dilution, of the sort that decides what wet etches, cleans and polishes dissolve and keep in solution. A complex here has one central atom, and is given in its lowest form found, with whatever number of bound waters that has. Ions and ligands are crossed to fill series, so many of these species would really precipitate, polymerise or react further, or form too slowly to be seen, and none of that is considered.", "series": ["Reduction of M(III) with 1 × fluoride, at a net charge of +2, to M(II), with no proton", "Reduction of Fe(III) with 1 × L, at a net charge of +2, to Fe(II), with no proton", "Reduction of Fe(III) with n × fluoride, at a net charge of +3 − n, to Fe(II), with no proton", "Reduction of Fe(III) with 1 × fluoride, at a net charge of q, to Fe(II), with no proton"], "method": {"solvent": "There are two models of the water, both inside a continuum. The fuller one gives each solute 12 explicit outer waters, beyond any that are bound to its centre. The other has no outer waters. The continuum has no hydrogen bonds, and hydrates small or highly charged ions too weakly, so without outer waters a reaction that neutralises charge is often too favourable by many powers of ten.", "structures": "The learned potential OrbMol-v2, with a cheap continuum and corrections from DFT, searched the number of bound waters, the donors, the protons' places, the shape and the conformation. The lowest forms were then relaxed in B3LYP-D4 by PySCF, in C-PCM water with SMD's radii, with def2-SVP on H to F, def2-TZVP on heavier atoms (less the main groups' f functions), and diffuse functions on N, chalcogens and halogens. They were ranked by their free energy in ωB97M-V, the main method, less 8 kJ/mol for each bound water, which is our estimate of its gain from outer waters. The lowest was given outer waters, as were any close second and any likely form with one or two more bound waters, which may last only among outer ones. The lowest of those was then taken, by that method and the potential's vibrations, or by DFT's own where those were in doubt. It's used in every method. The model with no outer waters uses the form from which that cluster was begun, which needn't be its own lowest. Except under its clusters, a species is described below as it is with no outer waters.", "outer_waters": "The learned potential searched about 250 arrangements of the outer waters on that form, and B3LYP-D4 relaxed the whole of the likeliest cluster in which the solute keeps its protons and ligands. Its vibrations are from one-sided differences of DFT's forces, less the potential's estimate of their anharmonic error. A solute X has the chemical potential of X(H₂O)₁₂, less that of (H₂O)₁₂ at a twelfth of the liquid's concentration. One minimum so stands for the liquid's many arrangements. Bound waters may come off as it relaxes, which leaves more than 12 outer ones, and those further ones are subtracted at water's own chemical potential. The solute's conformation isn't searched again among the waters, so it may keep an inner hydrogen bond that they would really open. A free ligand, or an ion with only water's ligands, usually has the mean of two or three independent searches. Any CCSD(T) value with outer waters is ωB97M-V's, plus what CCSD(T) changes in the reaction without them, in which each proton is for this counted as H₃O⁺ less H₂O. There is none if a species has another form among the waters.", "free_energies": "All methods share the terms for nuclear motion: a rigid rotor with B3LYP-D4's unscaled harmonic vibrations, from differences of its forces, with Grimme's free-rotor entropy for modes under about 100 cm⁻¹. Small imaginary wavenumbers, which waters' nearly free turns often give, count as real. The terms include the spin's multiplicity and the symmetry number, which for a complex and its clusters is that of its donors on the nearest ideal polyhedron, halved if it's chiral and its ligand isn't. A linear complex has the whole molecule's, if that is larger. Other forms, conformers and orbital degeneracy aren't counted. Solutes are at 1 mol/L, and water is the pure liquid.", "stand_ins": "So it searched again, with a closed-shell element standing in for the centre, for the forms of [FeF(H₂O)₅]²⁺. DFT relaxed both results with the real element, and the second was taken if it was clearly lower or a new form.", "energies": "Final energies are single points by PySCF, in the def2-TZVPD basis with density fitting, in SMD's continuum of water at 25 °C, with SMD18's radii for Br and I and at least 2 Å for each metal. Elements past Kr have def2's scalar-relativistic core potentials, and there is no other relativity, no spin–orbit coupling and no counterpoise correction. The second continuum is C-PCM, with 1.2 times the van der Waals radii (1.32 Å for H, and at least 2.4 Å for metals) and no surface tensions. The values in a vacuum are on the same structures. There most ions with two or more negative charges don't bind their last electrons, which only the basis holds in. Open shells are unrestricted. Several fillings of the centre's open shell were tried where its levels lie close.", "water": "With outer waters, a water molecule's chemical potential is the step from (H₂O)₁₂ to (H₂O)₁₃, by the means of about 16 searches of each. Without them, it's that of one molecule in the continuum, at 55.34 mol/L.", "protons": "With outer waters, the proton's chemical potential is calculated, as the step from (H₂O)₁₂ to H⁺(H₂O)₁₂. Without them it isn't calculated: its hydration free energy is −1112.5 kJ/mol, which Tissandier and colleagues derived from measurements (as given by Kelly, Cramer and Truhlar, J. Phys. Chem. B 111, 408).", "electrons": "The electron is at the standard hydrogen electrode, with H₂ gas at 1 bar calculated in the same method.", "properties": "Charges, spins and Wiberg's bond orders are of ωB97M-V's orbitals in SMD, in intrinsic atomic orbitals that are built on the free atoms' Hartree–Fock orbitals. The frontier levels are that calculation's too, where the lowest empty one is often a diffuse state, and the dipole is about the centre of mass.", "tests": "Of 464 species that were searched again with twice the starts, 13 came out over 14 kJ/mol lower with outer waters, which is 2.5 powers of ten in a constant, and 13 as much higher. The largest fall was 25 kJ/mol. Of 925 searches of outer waters on ions that had several, 1 ended over 25 kJ/mol above their middle one, or the lower of two. Such a stray is left out, but wouldn't be noticed in a complex with a ligand, which nearly always has only one. In 189 reactions with no outer waters, ωB97M-V/def2-QZVPPD was 2.9 kJ/mol from the main method on average (4.2% of their free energies' mean size). In 189 reactions with no outer waters, ωB97M-V by Psi4 was 0.9 kJ/mol from the main method on average (1.3% of their free energies' mean size).", "runs": "The runs below include those on rival forms, whose warnings needn't apply to the forms that are used."}, "results": [{"model": "with 12 outer waters", "equation": "[FeF(H₂O)₅]²⁺ + e⁻ ⇌ [FeF(H₂O)₅]⁺", "known_error": "Against 76 potentials that were measured, or follow from measured constants, ωB97M-V's values with 12 outer waters were 0.20 V off on average (34% of their mean size), with a mean error of +0.12. The other methods' average misses were: PBE0-D3(BJ) 0.19, r²SCAN-D4 0.31, CCSD(T) 0.08 (on 12). Between like-charged cases that differ only in the ion or the ligand, the 104 changes were off by 35% of their measured mean size, and 96% of the 83 of 0.2 V or more had the right sign. Within one oxidation state, the 46 changes were off by 14% of their measured mean size, and 100% of the 35 of 0.2 V or more had the right sign. The check of ωB97M-V, whose marks were 0.3 V, 50% and 85%, was passed. For the 13 with this case's charges, the mean error was +0.08, with a standard deviation of 0.17. For the 5 with this ion, the mean error was +0.23, with a standard deviation of 0.18. Too few have this ligand to give an error for those.", "scatter": "Independent searches of one solute's outer waters scatter by about 6 kJ/mol, which here is a standard deviation of about 0.08 in the value.", "standard potential against the hydrogen electrode, in V": {"ωB97M-V": 1.1, "PBE0-D3(BJ)": 0.94, "r²SCAN-D4": 0.43}, "agreement": "The 3 methods agree in sign, and span 0.67, or 61% of ωB97M-V's value. They share the structures and the model of the water, whose errors aren't in that spread."}, {"model": "with no outer waters", "equation": "[FeF(H₂O)₅]²⁺ + e⁻ ⇌ [FeF(H₂O)₅]⁺", "known_error": "Against 76 potentials that were measured, or follow from measured constants, ωB97M-V's values with no outer waters were 0.47 V off on average (83% of their mean size), with a mean error of +0.43. The other methods' average misses were: PBE0-D3(BJ) 0.36, r²SCAN-D4 0.27, LC-ωPBE-D3(BJ) 0.44, CCSD(T) 0.29 (on 12). Between like-charged cases that differ only in the ion or the ligand, the 104 changes were off by 29% of their measured mean size, and 99% of the 83 of 0.2 V or more had the right sign. Within one oxidation state, the 46 changes were off by 18% of their measured mean size, and 100% of the 35 of 0.2 V or more had the right sign. The check of ωB97M-V, whose marks were 0.3 V, 50% and 85%, was missed. For the 13 with this case's charges, the mean error was +0.54, with a standard deviation of 0.17. For the 5 with this ion, the mean error was +0.36, with a standard deviation of 0.45. Too few have this ligand to give an error for those.", "standard potential against the hydrogen electrode, in V": {"ωB97M-V": 1.38, "PBE0-D3(BJ)": 1.09, "r²SCAN-D4": 0.61, "LC-ωPBE-D3(BJ)": 1.36}, "agreement": "The 4 methods agree in sign, and span 0.77, or 56% of ωB97M-V's value. They share the structures and the model of the water, whose errors aren't in that spread.", "in_another_continuum": {"ωB97M-V in C-PCM": 1.73}}], "free_energy's_parts_kJ_per_mol, with H₂ as the reductant": {"ωB97M-V energy in a vacuum": 481.2, "ωB97M-V SMD solvation": 534.9, "the protons' cited hydration": -1112.5, "B3LYP-D4 nuclear motion, with spin and symmetry": -37.0, "total with no outer waters": -133.4, "ωB97M-V change to the model with outer waters": 27.1, "total with 12 outer waters": -106.3}, "species": [{"species": "[FeF(H₂O)₅]²⁺", "spin": "sextet", "spins_tried": ["sextet"], "ωB97M-V_⟨S²⟩": 8.755, "coordination_number": 6, "shape": "octahedral", "opposite_each_other": ["F and H₂O", "H₂O and H₂O", "H₂O and H₂O"], "bonds_to_the_centre": [{"donor": "F", "B3LYP-D4_lengths_Å": [1.821], "ωB97M-V_bond_orders": [0.53]}, {"donor": "H₂O", "B3LYP-D4_lengths_Å": [2.068, 2.071, 2.075, 2.076, 2.094], "ωB97M-V_bond_orders": [0.23, 0.23, 0.24, 0.23, 0.2]}], "ωB97M-V_charges_e": {"Fe": 1.99, "F": -0.68, "H₂O, on average": 0.14}, "ωB97M-V_spin_on_the_centre": 4.38, "most_positive_proton": {"on": "O", "ωB97M-V_charge_e": 0.453, "B3LYP-D4_bond_length_Å": 0.973}, "ωB97M-V_levels_eV": {"highest filled": -12.325, "lowest empty": -2.041}, "ωB97M-V_dipole_D": 11.41, "ωB97M-V_SMD_solvation_energy_kJ_per_mol": -994.3, "B3LYP-D4_zero_point_energy_kJ_per_mol": 331.6, "symmetry_number": 4, "searched": {"relaxations by the learned potential": 396, "constitutions ranked by DFT": 18, "forms that DFT began to relax": 12}, "B3LYP-D4_harmonic_wavenumbers_cm⁻¹": "75 100 109 111 122 135 158 159 167 170 177 181 190 258 293 308 348 365 377 401 415 432 456 461 573 645 656 670 684 734 1572 1573 1578 1588 1616 3717 3718 3719 3721 3727 3794 3796 3797 3798 3798", "B3LYP-D4_atoms_Å": "Fe 0.000 0.000 0.000; F 0.817 1.364 -0.888; O -1.821 0.953 0.296; O 0.577 0.755 1.837; O 1.691 -1.189 -0.172; O -0.816 -1.634 1.022; O -0.855 -0.780 -1.717; H -2.054 1.198 1.209; H -2.612 0.544 -0.096; H 1.381 1.303 1.874; H 0.614 0.142 2.591; H 2.268 -1.007 -0.935; H 1.593 -2.157 -0.125; H -1.562 -1.451 1.620; H -0.222 -2.239 1.501; H -1.086 -1.726 -1.710; H -0.408 -0.606 -2.564", "its_clusters_with_outer_waters": [{"hydrogen_bonds_given_to_the_outer_waters": 10, "hydrogen_bonds_taken_from_them": 3, "ωB97M-V_charge_on_them_e": 0.73, "B3LYP-D4_bonds_to_the_centre_Å": {"F": [1.849], "H₂O": [2.04, 2.072, 2.075, 2.102, 2.118]}, "ωB97M-V_chemical_potential_less_that_with_no_outer_waters_kJ_per_mol": -54.1}], "the_first_cluster's_B3LYP-D4_atoms_Å": "Fe 0.000 0.000 0.000; F 0.153 1.360 -1.243; O -1.713 0.682 0.874; O 1.022 1.082 1.445; O 1.830 -0.799 -0.657; O -0.071 -1.667 1.304; O -1.048 -1.163 -1.357; H -1.768 0.658 1.886; H -2.530 0.241 0.529; H 1.981 1.214 1.201; H 1.016 0.645 2.336; H 1.966 -0.755 -1.649; H 1.936 -1.751 -0.428; H -1.004 -2.007 1.476; H 0.466 -2.426 0.982; H -0.961 -2.155 -1.283; H -0.860 -0.941 -2.322; O 2.213 -0.995 -3.276; H 2.516 -1.939 -3.202; H 2.942 -0.503 -3.685; O -1.843 0.639 3.491; H -2.448 -0.085 3.766; H -0.950 0.320 3.743; O -2.528 -4.931 0.494; H -2.583 -4.133 1.075; H -2.129 -5.622 1.043; O -3.589 -0.888 -0.262; H -4.431 -0.701 -0.704; H -2.920 -1.041 -0.962; O -0.816 -3.843 -1.267; H -0.895 -4.269 -2.134; H -1.459 -4.309 -0.663; O -0.428 -0.605 -3.849; H 0.547 -0.756 -3.792; H -0.754 -1.258 -4.487; O -3.450 -1.561 4.161; H -3.196 -2.031 4.972; H -4.411 -1.439 4.232; O 2.918 -3.527 -2.674; H 2.500 -3.579 -1.788; H 2.504 -4.236 -3.189; O 0.719 -0.413 3.660; H 0.572 -1.155 3.037; H 1.397 -0.697 4.291; O 1.564 -3.470 -0.125; H 1.911 -4.206 0.401; H 0.722 -3.781 -0.554; O -2.543 -2.501 1.721; H -2.879 -2.238 2.609; H -3.065 -1.977 1.074; O 3.516 1.156 0.483; H 4.225 0.873 1.080; H 3.239 0.347 0.005"}, {"species": "[FeF(H₂O)₅]⁺", "spin": "quintet", "spins_tried": ["quintet"], "ωB97M-V_⟨S²⟩": 6.006, "coordination_number": 6, "shape": "octahedral", "opposite_each_other": ["F and H₂O", "H₂O and H₂O", "H₂O and H₂O"], "bonds_to_the_centre": [{"donor": "F", "B3LYP-D4_lengths_Å": [1.92], "ωB97M-V_bond_orders": [0.3]}, {"donor": "H₂O", "B3LYP-D4_lengths_Å": [2.195, 2.198, 2.208, 2.209, 2.211], "ωB97M-V_bond_orders": [0.14, 0.14, 0.14, 0.14, 0.14]}], "ωB97M-V_charges_e": {"Fe": 1.43, "F": -0.82, "H₂O, on average": 0.08}, "ωB97M-V_spin_on_the_centre": 3.77, "most_positive_proton": {"on": "O", "ωB97M-V_charge_e": 0.43, "B3LYP-D4_bond_length_Å": 0.971}, "ωB97M-V_levels_eV": {"highest filled": -8.481, "lowest empty": 0.401}, "ωB97M-V_dipole_D": 17.17, "ωB97M-V_SMD_solvation_energy_kJ_per_mol": -459.4, "B3LYP-D4_zero_point_energy_kJ_per_mol": 319.1, "symmetry_number": 4, "searched": {"relaxations by the learned potential": 264, "constitutions ranked by DFT": 13, "forms that DFT began to relax": 7}, "other_forms": [{"form": "[FeF(H₂O)₄]⁺", "spin": "quintet", "shape": "trigonal bipyramidal", "donors": {"F": 1, "H₂O": 4}, "free_energy_above_it_with_no_outer_waters_kJ_per_mol": {"ωB97M-V": 11.4, "PBE0-D3(BJ)": 7.3, "r²SCAN-D4": 11.6, "LC-ωPBE-D3(BJ)": 5.7}}], "B3LYP-D4_harmonic_wavenumbers_cm⁻¹": "27 51 85 87 90 97 98 113 131 135 138 141 152 162 213 225 277 282 303 326 341 344 356 380 457 469 494 502 503 516 1574 1580 1581 1583 1584 3752 3758 3758 3759 3760 3827 3832 3833 3834 3834", "B3LYP-D4_atoms_Å": "Fe 0.000 0.000 0.000; F -1.664 0.854 0.430; O -0.454 -0.041 -2.161; O 0.652 -0.075 2.108; O 1.112 1.874 -0.286; O -0.764 -2.047 0.202; O 1.916 -0.964 -0.535; H 0.200 0.388 -2.737; H -0.588 -0.922 -2.546; H 0.819 -0.961 2.469; H 1.438 0.445 2.341; H 1.560 1.990 -1.140; H 1.782 2.086 0.383; H -0.770 -2.610 -0.588; H -0.386 -2.598 0.907; H 2.029 -1.863 -0.184; H 2.704 -0.477 -0.244", "its_clusters_with_outer_waters": [{"hydrogen_bonds_given_to_the_outer_waters": 10, "hydrogen_bonds_taken_from_them": 6, "ωB97M-V_charge_on_them_e": 0.22, "B3LYP-D4_bonds_to_the_centre_Å": {"F": [2.03], "H₂O": [2.146, 2.147, 2.194, 2.203, 2.217]}, "ωB97M-V_chemical_potential_less_that_with_no_outer_waters_kJ_per_mol": -34.1}], "the_first_cluster's_B3LYP-D4_atoms_Å": "Fe 0.000 0.000 0.000; F -1.733 1.039 0.197; O -0.254 0.058 -2.201; O 0.586 0.011 2.064; O 1.177 1.858 -0.127; O -1.084 -1.829 0.300; O 1.795 -1.207 -0.369; H 0.006 0.945 -2.537; H 0.309 -0.617 -2.642; H 0.227 -0.686 2.648; H 0.556 0.885 2.505; H 0.890 2.389 -0.908; H 1.023 2.381 0.694; H -1.150 -2.493 -0.421; H -0.845 -2.284 1.138; H 1.697 -1.672 -1.235; H 2.588 -0.616 -0.450; O -2.399 2.832 -1.749; H -2.918 2.357 -2.439; H -2.224 2.164 -1.050; O -0.141 -2.568 2.763; H -0.455 -3.191 3.434; H 0.752 -2.887 2.474; O 1.068 -2.280 -2.760; H 0.243 -2.803 -2.615; H 1.549 -2.702 -3.487; O 0.175 2.752 -2.484; H -0.792 2.924 -2.311; H 0.461 3.384 -3.160; O 3.661 0.747 -0.515; H 4.232 0.825 0.265; H 2.881 1.320 -0.326; O 0.579 2.753 2.392; H 0.987 3.429 2.953; H -0.395 2.944 2.379; O -3.968 -0.330 -0.296; H -3.158 0.160 -0.018; H -4.008 -1.098 0.293; O 2.281 -3.060 1.638; H 2.400 -3.926 1.220; H 2.139 -2.431 0.891; O -1.376 -3.253 -2.047; H -1.802 -4.111 -2.190; H -2.004 -2.568 -2.387; O -2.095 2.921 2.030; H -2.036 2.188 1.369; H -2.622 2.563 2.760; O -3.825 1.421 -3.695; H -3.506 1.599 -4.592; H -3.493 0.518 -3.479; O -2.773 -0.963 -2.704; H -1.902 -0.526 -2.553; H -3.258 -0.822 -1.853"}], "run_times": ["a search by a learned potential (OrbMol-v2, with a cheap continuum), with single points by B3LYP-D4 in C-PCM water in PySCF, 3 runs (3 to 20 atoms): 18 to 205 s each on 8 vCPUs (AMD EPYC).", "relaxation of the likeliest forms by B3LYP-D4 in C-PCM water, in PySCF, 4 runs (14 to 20 atoms): 170 to 974 s each on 8 vCPUs (AMD EPYC).", "a search by a learned potential (OrbMol-v2, with a cheap continuum), with single points and forces by B3LYP-D4 in C-PCM water in PySCF, 2 runs (20 atoms): 224 to 293 s each on 8 vCPUs (AMD EPYC).", "a search by a learned potential (OrbMol-v2, with a cheap continuum and a closed-shell stand-in for the centre), with single points and forces by B3LYP-D4 in C-PCM water in PySCF (17 atoms): 209 s on 8 vCPUs (AMD EPYC).", "relaxation of the likeliest forms by B3LYP-D4 in C-PCM water, in PySCF (3 atoms): 17 s on 4 vCPUs (AMD EPYC).", "vibrations by B3LYP-D4 in C-PCM water, in PySCF, 2 runs (2 to 3 atoms): 5 to 7 s each on 4 vCPUs (AMD EPYC).", "def2-TZVPD single points in PySCF, in four functionals in SMD water, and in ωB97M-V also in C-PCM and a vacuum, 8 runs (2 to 17 atoms): 5 to 615 s each on 4 vCPUs (AMD EPYC).", "vibrations by B3LYP-D4 in C-PCM water, in PySCF, 3 runs (14 to 17 atoms): 144 to 335 s each on 16 vCPUs (AMD EPYC, Intel Xeon).", "a search of outer waters by a learned potential (OrbMol-v2, with a cheap continuum), 2 runs (53 atoms): 555 to 1,112 s each on 32 vCPUs (AMD EPYC, Intel Xeon).", "relaxation with outer waters by B3LYP-D4 in C-PCM water, in PySCF, 2 runs (53 atoms): 937 to 2,225 s each on 16 vCPUs (AMD EPYC).", "vibrations with outer waters by B3LYP-D4 in C-PCM water, in PySCF, 6 runs (53 atoms): 1,511 to 1,734 s each on 32 vCPUs (AMD EPYC, Intel Xeon).", "def2-TZVPD single points in PySCF, in three functionals in SMD water, 2 runs (53 atoms): 1,233 to 1,525 s each on 16 vCPUs (Intel Xeon).", "relaxation by B3LYP-D4 in C-PCM water, in PySCF (2 atoms): 17 s on 4 vCPUs (AMD EPYC)."]}